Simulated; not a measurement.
{"title": "The resistivity that dilute C adds to RuAl", "method": "Plane-wave PAW DFT in our DFT code, at 570 eV with a Fermi–Dirac smearing of 0.1 eV. In a small cell of 64 sites, r²SCAN relaxed each defect from one or more shaken starts with no symmetry, and the lowest end was searched for lower electronic and magnetic states in each functional but LAK, which is run without spin, and only where r²SCAN finds no moment. A moment that gains under 0.01 eV is dropped. That form, and up to two within 0.2 eV of it, were then relaxed with their symmetry held in a large cell of 216 sites at the crystal's own lattice, which chose between them. The resistivity is that of a lone defect in the infinite metal, to all orders in the large cell's self-consistent potential (on 3×3×3 k-points), and is averaged over its equivalent sites and orientations. One at.% is one defect for each 100 of the crystal's atoms. PBEsol, RPBE and LAK take the same structure, scaled to their own volume of the crystal. It's the cold, dilute limit, with no phonons, clusters or Kondo effect, and with no spin–orbit coupling unless that is named.", "our tests": "In our r²SCAN tests on about ten symmetric defects in six good metals, a denser mesh or a smearing of 0.04 eV changed the resistivity by at most 2%, and a cell of half the size by at most 4% (or 5% for one very weak scatterer). On 28 impurities' places, about twice as many fresh starts of the same kinds found nothing lower by more than about 0.01 eV, but other kinds of start often did. The functionals' spread is no bound on the error. Every guest between the sites also had a separate search, which began with it in a host atom's place. That found a lower form for about one in twelve, all in compounds, and their records give that form or tell of it. About half of all the guests between the sites also had a wider search in VASP, which led to a form lower than ours for about 4% of them, so some of the rest probably have one too. Where H, B, C, N, O, F, P, S, Cl or Ar stands for a host atom, it was also searched from farther off that site. That found a lower form or pair at about one site in five, as their records say. Other guests had that search only in a few roomy hosts. About 600 of the searched sites also had a wider search in VASP, which led to a still lower form or pair at about 4% of them, so some of the rest probably have one too.", "lab check": "This method passed its lab check on elemental metals. The main method differed from the measured residual resistivities of 67 solutes and vacancies, in 12 elemental metals, by 30% on average, where our limit for passing is 35%. The 6 vacancies were off by a factor of 1.6 on average (5 too high), and the 12 solutes in cobalt by a factor of 1.6 on average (11 too low). The worst was a magnetic solute, too low by a factor of 4.9 in r²SCAN, but within a quarter in three other functionals. The main method differed from 6 less certain values, among them Ru's only two, by a factor of 2.3 on average. We found no measurement for Rh, Ir or a compound.", "host": {"formula": "RuAl", "structure": "CsCl type", "space group": "Pm-3m (221)", "a, b and c in r²SCAN, Å": [2.984, 2.984, 2.984]}, "defects": [{"defect": "C between the sites", "the added resistivity in the dilute limit, in µΩ·cm per at.%, as a mean over directions": {"r²SCAN": 3.52, "PBEsol": 3.43, "RPBE": 3.53, "LAK": 3.71}, "the methods' range, as % of their mean": 8, "that resistivity from the small cell, in r²SCAN": {"relaxed": 3.72}, "the relaxed defect, in r²SCAN": {"nearest atoms' distances from it, Å (and those of their sites in the perfect crystal)": ["2 Al at 1.93 (1.49)", "4 Ru at 2.02 (2.11)"], "largest move of a host atom, Å": 0.44, "swelling of the crystal at a fixed number of sites, Å³, from the stress": 8.8, "Bader charge, e": -1.61, "host atoms' median Bader charges, e": {"Ru": -2.12, "Al": 2.12}}, "search": {"starts": 5, "of which ended in this form": 3, "next lowest ends, in r²SCAN": [{"eV higher, in the small cell": 1.4, "nearest atoms": {"Ru": 2, "Al": 4}, "shortest distance, Å": 1.78}]}}, {"defect": "C bound to a vacancy on the Ru site", "the added resistivity in the dilute limit, in µΩ·cm per at.%, as a mean over directions": {"r²SCAN": 9.58, "PBEsol": 9.46, "RPBE": 9.71, "LAK": 9.85}, "the methods' range, as % of their mean": 4, "that resistivity from the small cell, in r²SCAN": {"relaxed": 10.1, "with the host's atoms left on their sites": 9.73}, "the relaxed defect, in r²SCAN": {"nearest atoms' distances from it, Å (and those of their sites in the perfect crystal)": ["2 Al at 1.93 (1.50)", "2 Ru at 1.93 (2.11)", "1 Ru at 1.96 (1.97)"], "largest move of a host atom, Å": 0.43, "distance from the site's middle, Å": 2.25, "swelling of the crystal at a fixed number of sites, Å³, from the stress": 7.8, "Bader charge, e": -1.53, "host atoms' median Bader charges, e": {"Ru": -2.13, "Al": 2.12}}, "search": {"starts": 6, "of which ended in this form": 3, "next lowest ends, in r²SCAN": [{"eV higher, in the small cell": 1.25, "nearest atoms": {"Ru": 1, "Al": 4}, "shortest distance, Å": 1.94}]}}, {"defect": "C bound to a vacancy on the Al site", "the added resistivity in the dilute limit, in µΩ·cm per at.%, as a mean over directions": {"r²SCAN": 5.41, "PBEsol": 4.98, "RPBE": 5.24, "LAK": 6.12}, "the methods' range, as % of their mean": 21, "that resistivity from the small cell, in r²SCAN": {"relaxed": 5.83, "with the host's atoms left on their sites": 3.77}, "the relaxed defect, in r²SCAN": {"nearest atoms' distances from it, Å (and those of their sites in the perfect crystal)": ["4 Ru at 2.02 (2.14)", "1 Al at 2.10 (1.83)"], "largest move of a host atom, Å": 0.27, "distance from the site's middle, Å": 1.15, "swelling of the crystal at a fixed number of sites, Å³, from the stress": -1.5, "Bader charge, e": -0.97, "host atoms' median Bader charges, e": {"Ru": -2.12, "Al": 2.12}}, "search": {"starts": 6, "of which ended in this form": 3, "next lowest ends, in r²SCAN": [{"eV higher, in the large cell": 0.18, "nearest atoms": {"Ru": 5, "Al": 1}, "shortest distance, Å": 1.9}, {"eV higher, in the small cell": 0.49, "nearest atoms": {"Ru": 4}, "shortest distance, Å": 1.97}]}}], "where it sits": {"about": "Each place's energy over the lowest one's, in eV, with any host atom that it replaces returned to the crystal. Vibrations are left out, and this doesn't say how much dissolves. The energies depend on the host's chemical potentials, and are given at the two outer bounds, where one of its own point defects costs nothing. A compound that forms a second phase first can stop an eV or more short of either. A functional is left out if those defects lack it, or if in it they would form by themselves. A place that is lowest at both bounds is lowest at any composition, and otherwise these don't settle it.", "at the bound that is rich in Ru": {"between the sites": {"r²SCAN": 0.0, "PBEsol": 0.0, "RPBE": 0.0}, "bound to a vacancy on the Ru site": {"r²SCAN": 1.99, "PBEsol": 2.26, "RPBE": 1.93}, "bound to a vacancy on the Al site": {"r²SCAN": 1.16, "PBEsol": 0.98, "RPBE": 0.91}}, "at the bound that is rich in Al": {"between the sites": {"r²SCAN": 0.0, "PBEsol": 0.0, "RPBE": 0.0}, "bound to a vacancy on the Ru site": {"r²SCAN": 1.04, "PBEsol": 1.12, "RPBE": 0.89}, "bound to a vacancy on the Al site": {"r²SCAN": 2.11, "PBEsol": 2.12, "RPBE": 1.95}}, "halfway between those": {"between the sites": {"r²SCAN": 0.0, "PBEsol": 0.0, "RPBE": 0.0}, "bound to a vacancy on the Ru site": {"r²SCAN": 1.52, "PBEsol": 1.69, "RPBE": 1.41}, "bound to a vacancy on the Al site": {"r²SCAN": 1.63, "PBEsol": 1.55, "RPBE": 1.43}}}, "series": ["The resistivity of C between the sites in conductors for wiring", "The resistivity of foreign atoms between the sites of RuAl", "The resistivity of C in place of an atom in conductors for wiring", "The resistivity of foreign atoms on the Ru site of RuAl", "The resistivity of foreign atoms on the Al site of RuAl"], "structures, in r²SCAN": {"crystal": {"primitive vectors, Å": [[2.9836, 0.0, 0.0], [0.0, 2.9836, 0.0], [0.0, 0.0, 2.9836]], "atoms, Å": ["Ru 0 0 0", "Al 1.4918 1.4918 1.4918"], "supercell, in primitive vectors": [[3, 3, 3], [-3, 3, -3], [-3, -3, 3]]}, "C between the sites": {"place in the crystal, Å": [0.0, 1.492, 1.492], "nearest atoms, from there": ["C 0 0 0", "Al -1.929 0 0", "Al 1.929 0 0", "Ru 0 -1.43 -1.43", "Ru 0 -1.43 1.43", "Ru 0 1.43 -1.43", "Ru 0 1.43 1.43", "Al -1.532 0 2.991", "Al -1.532 2.991 0", "Al 1.532 0 2.991", "Al 1.532 0 -2.991", "Al 1.532 2.991 0", "Al 1.532 -2.991 0", "Al -1.532 -2.991 0", "Al -1.532 0 -2.991", "Ru 3.042 -1.531 -1.531", "Ru 3.042 1.531 -1.531", "Ru 3.042 -1.531 1.531", "Ru -3.042 -1.531 -1.531", "Ru -3.042 -1.531 1.531", "Ru -3.042 1.531 -1.531", "Ru -3.042 1.531 1.531", "Ru 3.042 1.531 1.531"]}, "C bound to a vacancy on the Ru site": {"place in the crystal, Å": [0.0, 0.0, 0.0], "nearest atoms, from there": ["C -1.591 -1.591 0", "Al 1.496 1.496 1.5", "Al 1.496 1.496 -1.5", "Al 1.486 -1.48 -1.542", "Al -1.48 1.486 1.542", "Al 1.486 -1.48 1.542", "Al -1.48 1.486 -1.542", "Al -1.462 -1.462 -1.917", "Al -1.462 -1.462 1.917", "Ru -2.837 -0.111 0", "Ru -0.111 -2.837 0", "Ru 2.956 -0.006 0", "Ru -0.006 2.956 0", "Ru 0.05 0.05 3.087", "Ru 0.05 0.05 -3.087", "Ru 2.913 -2.956 0", "Ru -2.956 2.913 0", "Ru 2.968 2.968 0", "Ru 0.004 2.969 -2.987", "Ru 2.969 0.004 2.987", "Ru 2.969 0.004 -2.987", "Ru 0.004 2.969 2.987", "Ru -2.979 -2.979 0", "Ru 0.038 -3.005 3.028", "Ru 0.038 -3.005 -3.028", "Ru -3.005 0.038 3.028", "Ru -3.005 0.038 -3.028"]}, "C bound to a vacancy on the Al site": {"place in the crystal, Å": [1.492, 1.492, 1.492], "nearest atoms, from there": ["C 0 -1.152 0", "Ru 1.41 -1.443 -1.41", "Ru 1.41 -1.443 1.41", "Ru -1.41 -1.443 -1.41", "Ru -1.41 -1.443 1.41", "Ru 1.44 1.497 -1.44", "Ru -1.44 1.497 -1.44", "Ru -1.44 1.497 1.44", "Ru 1.44 1.497 1.44", "Al 3.019 0.024 0", "Al -3.019 0.024 0", "Al 0 0.024 3.019", "Al 0 0.024 -3.019", "Al 0 3.057 0", "Al 0 -3.25 0", "Al 2.962 0.017 2.962", "Al 2.962 0.017 -2.962", "Al -2.962 0.017 2.962", "Al -2.962 0.017 -2.962", "Al 0 -2.995 2.983", "Al 0 -2.995 -2.983", "Al 2.983 -2.995 0", "Al -2.983 -2.995 0", "Al 0 3.003 -2.988", "Al 2.988 3.003 0", "Al -2.988 3.003 0", "Al 0 3.003 2.988"]}}, "run_times": ["r²SCAN relaxation of the perfect crystal in our DFT code (2 atoms): 7 s on 8 vCPUs (AMD EPYC).", "r²SCAN relaxations from several starts, without symmetry, in our DFT code, 3 runs (64 to 65 atoms): 580 to 1,690 s each on 16 vCPUs (AMD EPYC).", "r²SCAN search for lower electronic states in our DFT code, 3 runs (64 to 65 atoms): 379 to 809 s each on 16 vCPUs (AMD EPYC).", "PBEsol stresses of the perfect crystal, for its volume, in our DFT code (2 atoms): 9 s on 8 vCPUs (AMD EPYC).", "PBEsol search for lower electronic states in our DFT code, 3 runs (64 to 65 atoms): 119 to 277 s each on 16 vCPUs (AMD EPYC).", "RPBE stresses of the perfect crystal, for its volume, in our DFT code (2 atoms): 11 s on 8 vCPUs (AMD EPYC).", "RPBE search for lower electronic states in our DFT code, 3 runs (64 to 65 atoms): 157 to 280 s each on 16 vCPUs (AMD EPYC).", "r²SCAN relaxation in our DFT code, 4 runs (216 to 217 atoms): 157 to 882 s each on 16 vCPUs (AMD EPYC).", "r²SCAN residual resistivity in our DFT code, 8 runs (64 to 217 atoms): 67 to 490 s each on 16 vCPUs (AMD EPYC).", "PBEsol residual resistivity in our DFT code, 3 runs (216 to 217 atoms): 221 to 379 s each on 16 vCPUs (AMD EPYC).", "RPBE residual resistivity in our DFT code, 3 runs (216 to 217 atoms): 284 to 481 s each on 16 vCPUs (AMD EPYC).", "LAK stresses of the perfect crystal, for its volume, in our DFT code (2 atoms): 10 s on 8 vCPUs (AMD EPYC).", "LAK residual resistivity in our DFT code, 3 runs (216 to 217 atoms): 318 to 414 s each on 16 vCPUs (AMD EPYC).", "r²SCAN single point on the perfect supercell in our DFT code, 2 runs (64 to 216 atoms): 7 to 19 s each on 16 vCPUs (AMD EPYC).", "PBEsol single point on the perfect supercell in our DFT code (216 atoms): 16 s on 16 vCPUs (AMD EPYC).", "RPBE single point on the perfect supercell in our DFT code (216 atoms): 19 s on 16 vCPUs (AMD EPYC).", "r²SCAN stresses of the perfect crystal, for its volume, in our DFT code (2 atoms): 10 s on 8 vCPUs (AMD EPYC)."]}